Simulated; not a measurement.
{"title": "On bare anatase TiO₂(101), Zn(CH₃)₂ converts the oxide: one Ti atom leaves with CH₃ ligands, and the rest of the reagent stays", "sort": "conversion", "process": "A model of a step in thermal atomic layer etching. Materials and reagents are varied systematically, so this pair needn't be a known or workable etch.", "surface": "bare anatase TiO₂(101). The reacting atom is one of the top Ti atoms, chosen for its low coordination. It starts with 5 O as neighbours.", "notation": "Each energy is that of its equation's right side less the left, so it's negative where energy is released. What isn't in square brackets is a gas.", "series": [{"series": "On oxides, Zn(CH₃)₂ converts the oxide: a metal atom leaves with CH₃ ligands, and the rest of the reagent stays", "what_changes": "the surface", "here": "bare anatase TiO₂(101)"}, {"series": "On bare anatase TiO₂(101), a reagent converts the oxide: one Ti atom leaves with CH₃ ligands, and the rest of the reagent stays", "what_changes": "the reagent", "here": "Zn(CH₃)₂"}], "method": {"slab": "The slab was cut from the bulk crystal, with 4 corrugated layers, of which the lowest is held. Its back is bare and relaxed. For this record DFT relaxed all but the 48 held atoms of the slab's 192 (Ti₆₄O₁₂₈), in a periodic cell of 12.73 by 12.73 Å at 107° (1.55 nm²) that is 32.5 Å high.", "dft": "Plane-wave PAW DFT in our DFT code, with a cutoff of 570 eV (around which the plane waves fade out), the Γ point alone, Gaussian smearing of 0.02 eV and a dipole correction. Each gas is one molecule in a box, at the same cutoff. Structures were converged on r²SCAN+rVV10's own forces, to 0.03 eV/Å unless a doubt says otherwise, by our optimiser, in which a learned potential only chooses the next point. Each energy is then a single point with a search for lower electronic states, magnetic ones included. The values in HSE06-D3(BJ), rev-vdW-DF2, RPBE and ωB97M-V are such single points on r²SCAN+rVV10's structures, and not those methods' own minima or saddles. RPBE has no dispersion term, so can put a state that dispersion binds, as it does a large adsorbed molecule, far too high.", "search": "Each changed surface was searched with the potential PET-MAD-S 1.6, learned from r²SCAN without spin, with D3(BJ) added, in 480 relaxations from random starts, short hot dynamics, ligands placed anew and hops of anions. Only forms in which every ligand is whole and bonded to some metal atom or the new centre, and no other metal atom has moved by over 1.6 Å, were counted. Those counts include a deeper search, from new starts and with more moves of anions, for the surface with 2 Zn in place of its Ti atom. Molecules' shapes and spins were searched with the learned potential OrbMol-v2. DFT relaxed the lowest one or few of each, and its own lowest is given. A lower form may exist."}, "known_errors": ["This sort of step hasn't been checked against measurements on surfaces.", "A search with twice the effort and another seed led DFT to a form of one of the changed surfaces over 0.1 eV lower in 11 of 46 repeated cases (by up to 1.33 eV). Those repeats were made without any deeper search. On halides, slabs with 1.5 to 2.1 times the atoms changed 12 cases' energies by 0.076 eV on average (2.1% of their mean size), and by at most 0.22. VASP, on the same structures and where it found the same total moments, changed 26 cases' energies by 0.035 eV on average (1.3% of their mean size), and by at most 0.18. A finer k-mesh changed 24 cases' energies by 0.007 eV on average (0.2% of their mean size), and by at most 0.08.", "With two or more ligands on the atom, one search alone can miss a far lower form. ", "Molecules and crystals passed our check of the changes between like cases, against measured or tabulated enthalpies, which include the vibrations that these energies lack. r²SCAN+rVV10's mean errors, with their shares of the enthalpies' mean size, were 0.17 eV (5%) for 19 sublimations of halides, 0.10 eV (9%) for 13 gaseous dimers and adducts, 0.31 eV (33%) for 9 gas reactions that each exchange two to four F for Cl (half of it from InF₃ alone) and 0.33 eV (35%) for 4 reactions that form gaseous acetylacetonates. In the first two groups its values mostly lie above the enthalpies. On r²SCAN+rVV10's structures the four shares were 4, 8, 50 and 52% in HSE06-D3(BJ); 11, 10, 39 and 46% in rev-vdW-DF2; 43, 42, 41 and 53% in RPBE; 4, 5, 35 and 24% in ωB97M-V.", "Energies are electronic ones, extrapolated to no smearing, with no zero-point, thermal or entropy terms and no spin–orbit coupling. They hold for this slab and coverage, and the slab's size wasn't varied for this case.", "These are differences between minima. No barrier was calculated, nor any decomposition of the ligands, and each gas is the one written molecule, though some would condense or form larger ones.", "A conversion counts from the free reagent and the bare surface, so it includes the binding of all that stays. The merely adsorbed reagent may lie far lower, so a negative value doesn't show that the oxide is etched."], "values": [{"quantity": "energy of the conversion", "definition": "[the starting surface] + 2 Zn(CH₃)₂ → [the surface with 2 Zn in place of its Ti atom] + Ti(CH₃)₄", "eV": {"r²SCAN+rVV10": 3.24, "HSE06-D3(BJ)": 3.29, "rev-vdW-DF2": 3.95, "RPBE": 4.57, "ωB97M-V": 3.24}, "agreement": "The 4 methods with dispersion agree on the sign, and span 0.71 eV, or 22% of r²SCAN+rVV10's value. RPBE, without dispersion, has the same sign as r²SCAN+rVV10."}], "states": {"about": "All of these are r²SCAN+rVV10's, unless a key names another method. An atom's number is its place in the cell, and a bonded neighbour is any atom within about 1.3 times the sum of the covalent radii. A slab's gap and edges are those of the whole thin slab at its k-points, surface states and underside included, so they aren't the material's own. Where a molecule has no bound empty level, its LUMO is a state of its box. The dipole is the whole cell's, and is positive where its positive end is on top. Numbers differ from state to state. Positions are those of the reacting atom, its ligands and their bonded neighbours, or of the atoms around a vacancy, with the vacuum along +z.", "each": [{"state": "the starting surface", "formula": "Ti₆₄O₁₂₈", "bonded_neighbours_Å": {"Ti181": "O149 1.77, O189 1.82, O173 1.97, O175 1.97, O164 2.03"}, "bonds_that_tie_it_to_the_surface_Å": {"Ti181": [1.77, 1.82, 1.97, 1.97, 2.03]}, "bader_charges_e": {"Ti181": 2.29}, "gap_eV": {"r²SCAN+rVV10": 2.84, "HSE06-D3(BJ)": 3.98}, "band_edges_from_the_vacuum_eV": {"r²SCAN+rVV10": {"highest_filled": -7.83, "lowest_empty": -4.99}, "HSE06-D3(BJ)": {"highest_filled": -8.55, "lowest_empty": -4.58}}, "dipole_e_Å": 0.01, "positions_Å": "O149 4.03 8.75 16.42; O164 6.37 7.03 17.39; O173 4.08 6.37 18.14; O175 6.32 9.41 18.14; Ti181 4.79 8.19 17.92; O189 3.51 9.14 18.80"}, {"state": "Zn(CH₃)₂", "formula": "ZnC₂H₆", "bonded_neighbours_Å": {"Zn1": "C2 1.91, C6 1.91"}, "bader_charges_e": {"Zn1": 0.8, "C6": -0.37}}, {"state": "the surface with 2 Zn in place of its Ti atom", "formula": "Ti₆₃Zn₂O₁₂₈", "other_starts_relaxed_by_dft_lie_higher_by_eV": [0.0, 0.03, 0.03, 0.44], "bonded_neighbours_Å": {"Zn192": "O173 1.96, O149 1.97, O164 2.00, O188 2.00, O175 2.30", "Zn193": "O188 1.83, O190 1.87, O175 2.12, O167 2.23"}, "bonds_that_tie_it_to_the_surface_Å": {"Zn192": [1.96, 1.97, 2.0, 2.0, 2.3], "Zn193": [1.83, 1.87, 2.12, 2.23]}, "bader_charges_e": {"Zn192": 1.39, "Zn193": 1.3}, "gap_eV": {"r²SCAN+rVV10": 2.7, "HSE06-D3(BJ)": 3.94}, "band_edges_from_the_vacuum_eV": {"r²SCAN+rVV10": {"highest_filled": -7.38, "lowest_empty": -4.69}, "HSE06-D3(BJ)": {"highest_filled": -8.2, "lowest_empty": -4.25}}, "dipole_e_Å": 0.26, "positions_Å": "O149 3.90 8.76 16.42; O164 6.38 7.00 17.44; O167 3.44 11.55 17.52; O173 4.05 6.15 18.27; O175 6.40 9.54 18.26; O188 3.48 9.23 18.93; O190 5.75 12.13 18.85; Zn192 4.73 7.97 18.02; Zn193 4.72 10.58 19.05"}, {"state": "Ti(CH₃)₄", "formula": "TiC₄H₁₂", "bonded_neighbours_Å": {"Ti1": "C2 2.07, C10 2.07, C14 2.07, C6 2.07"}, "bader_charges_e": {"Ti1": 1.93, "C2": -0.47, "C6": -0.47, "C10": -0.48, "C14": -0.47}, "homo_lumo_gap_eV": {"r²SCAN+rVV10": 4.02, "HSE06-D3(BJ)": 5.35}, "positions_Å": "Ti1 8.28 8.24 8.99; C2 7.58 7.26 10.67; H3 8.01 7.71 11.57; H4 6.49 7.34 10.73; H5 7.85 6.20 10.63; C6 7.21 7.62 7.33; H7 6.17 7.99 7.39; H8 7.66 8.01 6.42; H9 7.19 6.53 7.28; C10 10.28 7.80 8.72; H11 10.83 7.95 9.65; H12 10.41 6.76 8.40; H13 10.71 8.46 7.95; C14 8.05 10.28 9.23; H15 7.03 10.52 9.55; H16 8.74 10.66 10.00; H17 8.25 10.80 8.29"}]}, "run_times": ["r²SCAN+rVV10 relaxation in our DFT code, with the learned potential PET-MAD choosing the steps, 6 runs (192 to 193 atoms): 133 to 351 s each on 16 vCPUs (AMD EPYC, Intel Xeon).", "r²SCAN+rVV10 single point in our DFT code, with a search for lower electronic states, 6 runs (192 to 193 atoms): 295 to 545 s each on 16 vCPUs (AMD EPYC, AMD EPYC 9755, Intel Xeon, Intel Xeon 6975P-C).", "search for low forms with the learned potential PET-MAD and D3(BJ), 4 runs (193 to 195 atoms): 4,484 to 8,213 s each on 16 vCPUs (AMD EPYC, Intel Xeon).", "search for low forms with the learned potential PET-MAD and D3(BJ) (192 atoms): 4,160 s on 32 vCPUs (AMD EPYC).", "rev-vdW-DF2 single point in our DFT code, with a search for lower electronic states, 2 runs (192 to 193 atoms): 164 to 201 s each on 16 vCPUs (AMD EPYC, Intel Xeon).", "RPBE single point in our DFT code, with a search for lower electronic states, 2 runs (192 to 193 atoms): 77 to 111 s each on 16 vCPUs (AMD EPYC, Intel Xeon).", "HSE06-D3(BJ) single point in our DFT code, with a search for lower electronic states (192 atoms): 30 s on one H200.", "ωB97M-V single point in our DFT code, with a search for lower electronic states (192 atoms): 55 s on one H200.", "search for a molecule's low forms with the learned potential OrbMol-v2, 2 runs (9 to 17 atoms): 13 to 36 s each on 8 vCPUs (Intel Xeon).", "r²SCAN+rVV10 relaxation of a molecule in our DFT code, with the learned potential OrbMol-v2 choosing the steps, 2 runs (9 to 17 atoms): 20 to 25 s each on 16 vCPUs (AMD EPYC).", "r²SCAN+rVV10 single point of a molecule in our DFT code, with a search for lower electronic states, 2 runs (9 to 17 atoms): 43 to 76 s each on 8 vCPUs (AMD EPYC).", "rev-vdW-DF2 single point of a molecule in our DFT code, with a search for lower electronic states, 2 runs (9 to 17 atoms): 28 to 35 s each on 8 vCPUs (AMD EPYC).", "RPBE single point of a molecule in our DFT code, with a search for lower electronic states, 2 runs (9 to 17 atoms): 15 to 19 s each on 8 vCPUs (AMD EPYC).", "HSE06-D3(BJ) single point of a molecule in our DFT code, with a search for lower electronic states (9 atoms): 36 s on 8 vCPUs (AMD EPYC).", "a run of our DFT code that needed more memory (9 atoms): 50 s on 8 vCPUs (AMD EPYC).", "ωB97M-V single point of a molecule in our DFT code, with a search for lower electronic states, 2 runs (9 to 17 atoms): 15 to 18 s each on one H200.", "HSE06-D3(BJ) single point in our DFT code, with a search for lower electronic states (193 atoms): 26 s on one H100.", "ωB97M-V single point in our DFT code, with a search for lower electronic states (193 atoms): 70 s on one H100.", "HSE06-D3(BJ) single point of a molecule in our DFT code, with a search for lower electronic states (17 atoms): 9 s on one H200."]}